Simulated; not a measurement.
{"formula": "CsZnPuCl6", "space_group": "P312", "property": "effective masses", "method": {"name": "r²SCAN+rVV10 without spin–orbit coupling or phonons, as the bare bands' conductivity masses, averaged over each edge's carriers at 300 K", "program": "The DFT code and BoltzTraP2 26.3.1"}, "notes": ["A carrier's mass is the harmonic mean over directions.", "The distance to the next band is the least at one k-point, among the states within 0.1 eV of the edge.", "The masses are averaged over magnetic domains.", "A density-of-states mass is that of one band with both spins which would hold as many carriers.", "The moments are held in their order, which a real crystal may have lost at 300 K. Another order, even of nearly the same energy, can halve or double a heavy mass.", "Values are capped at 50 mₑ. A heavier mass is only rough, and the interpolation's noise can make it far too light.", "In reality an actinide's 5f bands are much changed by spin–orbit coupling and by correlation, which are left out, so the figures for any edge that is made of them are only a rough guide.", "The remaining notes are on the crystal's structure and ground state.", "A partly filled 5f shell has several states in r²SCAN, and a calculation can end in one that is up to 0.1 eV per atom above the lowest, with another gap and another ranking of the magnetic orders.", "r²SCAN puts the filled 5f levels of plutonium too high and the empty ones too low, so the real gap may be much wider than r²SCAN's, as it was by 1.5 to 2 eV in our tests of three dioxides.", "With spin–orbit coupling a gap in r²SCAN+rVV10 is usually too narrow, so it needn't be nearer the real one than the gap without.", "r²SCAN+rVV10 can choose the wrong magnetic order, or give one to a crystal that really has none."], "caution": "Some of these results are doubtful; see the notes after them.", "structure": {"cell": {"a": 6.759, "c": 7.622}, "sites": [["Cs", "1a", 0, 0, 0], ["Zn", "1d", "1/3", "2/3", 0.5], ["Pu", "1f", "2/3", "1/3", 0.5], ["Cl", "6l", 0.0285, 0.3819, 0.3088]], "relaxed_in": "r²SCAN+rVV10", "starting_structure": "a calculated one from the Alexandria database"}, "values": {"electron_mass_mₑ": "over 50", "electron_masses_by_direction_mₑ": {"in the ab plane": 45, "along c": "over 50"}, "electron_density_of_states_mass_mₑ": 12, "effective_density_of_conduction_states_at_300_K_per_cm3": 1e+21, "conduction_bottom_at": "M", "distance_to_the_next_conduction_band_of_its_spin_eV": 0.01, "distance_to_the_conduction_bottom_of_the_other_spin_eV": 1.55, "hole_mass_mₑ": "over 50", "hole_masses_by_direction_mₑ": {"in the ab plane": "over 50", "along c": "over 50"}, "hole_density_of_states_mass_mₑ": 23, "effective_density_of_valence_states_at_300_K_per_cm3": 2.7e+21, "valence_top_at": "M", "distance_to_the_next_valence_band_of_its_spin_eV": 0.15, "distance_to_the_valence_top_of_the_other_spin_eV": 2.46}, "ground_state": {"method": "r²SCAN+rVV10", "program": "dft", "energy_above_hull_meV_per_atom": 86, "magnetic_order": "ferromagnetic", "kind_of_order_is_decided_in_this_method": false}, "notes_on_the_results": {"notes": ["Electrons, whose edge lies at M: 44.6 mₑ in the ab plane and 450 along c, with a harmonic mean of 64. Their density-of-states mass, that of one band with both spins which would hold as many carriers as all their valleys do, is 12.0 mₑ. At the edge's own wavevector, the next band of its spin lies 0.11 eV higher. Among the states within 0.1 eV of the edge, that vertical distance falls to about 0.01 eV. The other spin's edge lies about 1.55 eV higher.", "The valence band comes within 0.02 eV of its top at M too.", "Holes, whose edge lies at M: 940 mₑ in the ab plane and 6300 along c, with a harmonic mean of 1300. Their band comes within 0.02 eV of that edge at M, where the gap counts as direct. Their density-of-states mass, that of one band with both spins which would hold as many carriers as all their valleys do, is 22.9 mₑ. At the edge's own wavevector, the next band of its spin lies 0.20 eV lower. Among the states within 0.1 eV of the edge, that vertical distance falls to about 0.15 eV. The other spin's edge lies about 2.46 eV lower.", "HSE06 puts the valence top at Γ, so the holes' masses may differ from these.", "The gap of these bands, 1.09 eV, is well under HSE06's, 3.61, so their edges may be other states than the real ones, or have other shapes.", "The remaining notes are on the crystal's structure and ground state.", "The ground state's moments on plutonium are the spins alone, without the orbital moments that spin–orbit coupling brings. The real moments on plutonium, and their order, may be quite different, or they may vanish.", "A distortion to a lower symmetry strains the crystal by up to 0.3% and shifts atoms by up to 0.03 Å, which is averaged out in the structure that is given."], "on_the_method": {"known_error": "We have no test on magnets or on bands as narrow as its electrons' and holes', whose masses depend strongly on the functional, and whose real carriers often hop as small polarons."}}, "run_times": {"this_property": ["r²SCAN+rVV10 single point with band energies, 4 runs (9 atoms, 144 k-points, spin-polarised): from 78 s (bands at 40 k-points) to 2.5 min (bands at 320 k-points) on 16 vCPUs (Intel Xeon), summing to 7.2 min.", "BoltzTraP2, band interpolation and Boltzmann transport (9 atoms, 5 bands, 55 irreducible k-points): 3 s on 4 vCPUs (AMD EPYC).", "Together these used 1.9 vCPU-hours."]}}